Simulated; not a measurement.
{"formula": "Ni2GeS3", "space_group": "Cc", "property": "band gap", "method": {"name": "HSE06, without phonons or spin–orbit coupling", "program": "dft", "known_error": "In our tests on 44 magnetic insulators of 3d metals, HSE06 missed the measured gap, mostly an edge of absorption, by 0.7 eV on average, and was usually too wide."}, "notes": ["Whether the gap is direct is judged in the zone of the magnetic cell, which is twice as large as the crystal's primitive cell and folds its bands.", "HSE06 can open a false gap in a magnetic chalcogenide, pnictide or intermetallic compound of V, Cr, Fe, Co or Ni that is really a metal, or make a real gap far too wide: in one of our tests three times the measured one.", "The remaining notes are on the crystal's structure and ground state.", "Without a U, r²SCAN can turn an insulating sulfide or selenide with moments into a metal, as r²SCAN did GaV₄S₈ in our tests, though most such metals had no gap in HSE06 either."], "caution": "Some of these results are doubtful; see the notes after them.", "values": {"band_gap_eV": 0.48, "gap_type": "direct", "least_direct_gap_eV": 0.48, "sizes_of_the_largest_moments_within_atomic_spheres_μB": {"Ni": 0.9}}, "structure": {"cell": {"a": 6.33, "b": 10.995, "c": 6.239, "beta": 109.24}, "sites": [["Ni", "4a", 0, 0.0851, 0], ["Ni", "4a", 0.0047, 0.2492, 0.5063], ["Ge", "4a", 0.018, 0.4103, 0.0218], ["S", "4a", 0.3689, 0.0894, 0.1226], ["S", "4a", 0.372, 0.2587, 0.6351], ["S", "4a", 0.3992, 0.4187, 0.1313]], "relaxed_in": "r²SCAN", "starting_structure": "a calculated one from the Alexandria database"}, "ground_state": {"method": "r²SCAN", "program": "dft", "energy_above_hull_meV_per_atom": 106, "band_gap_eV": 0.0, "magnetic_order": "antiferromagnetic", "kind_of_order_is_decided_in_this_method": false}, "notes_on_the_results": {"notes": ["HSE06's state is the lower of two that were found with the d or f orbitals filled differently, by 4 meV per atom.", "The remaining notes are on the crystal's structure and ground state.", "The magnetic order is undecided, since the lowest states are too close to rank with confidence. DFT often gives a metal weak moments that the real one lacks, so this one's may not be real."]}, "run_times": {"this_property": ["HSE06 single point with band energies, 3 runs (24 atoms, 40 k-points, spin-polarised): from 2.3 min to 3.3 min (both of those: bands at 12 k-points) on 32 vCPUs (AMD EPYC), summing to 7.9 min.", "PBEsol+U single point, 2 runs (24 atoms, 8 k-points, spin-polarised): 19 to 23 s each on 4 vCPUs (AMD EPYC).", "PBEsol+U search for the lowest filling of the orbitals (24 atoms, 8 k-points, spin-polarised, light settings): 15 min on 4 vCPUs (AMD EPYC).", "Together these used 5.2 vCPU-hours."]}}